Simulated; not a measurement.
{"formula": "Eu(SO4)(OH)", "space_group": "P2_1/c", "property": "band gap", "method": {"name": "HSE06, without phonons or spin–orbit coupling", "program": "dft", "known_error": "We have no test on trivalent europium, whose empty 4f level may set the gap, and in our tests on three chalcogenides of divalent europium, whose gaps start from 4f levels, HSE06 was 1 to 1.5 eV narrower than the measured gap."}, "notes": ["The least direct gap is taken within one spin.", "HSE06 with spin–orbit coupling isn't set up here for magnets.", "Spin–orbit coupling, which is left out, splits a partly filled f shell, and may change this gap markedly.", "Coordinates of k are in the reciprocal axes of the conventional cell.", "The remaining notes are on the crystal's structure and ground state.", "r²SCAN puts Eu's filled 4f levels too high, which narrows the gap of a compound of divalent Eu or closes it, and its volume can be 5% too small. It also binds trivalent Eu too weakly, by about 0.6 eV for each Eu atom beyond its usual error, in our test against measurement.", "r²SCAN can choose the wrong magnetic order, or give one to a crystal that really has none."], "caution": "The crystal's structure or ground state is in some doubt; see the notes after the results.", "structure": {"cell": {"a": 4.456, "b": 12.336, "c": 6.984, "beta": 111.12}, "sites": [["Eu", "4e", 0.1614, 0.063, 0.3015], ["H", "4e", 0.2064, 0.6533, -0.028], ["S", "4e", 0.4104, 0.1466, 0.892], ["O", "4e", 0.1969, 0.0692, 0.9506], ["O", "4e", 0.2377, 0.2493, 0.8268], ["O", "4e", 0.2287, 0.5829, 0.0379], ["O", "4e", 0.297, 0.6649, 0.4295], ["O", "4e", 0.4802, 0.0984, 0.7196]], "relaxed_in": "r²SCAN", "starting_structure": "a measured one from the Crystallography Open Database"}, "values": {"band_gap_eV": 2.99, "gap_type": "indirect", "valence_top_at": "zone-boundary point k = (0.5, 0.5, −0.5)", "conduction_bottom_at": "zone-boundary point k = (0, 0, 0.5)", "least_direct_gap_eV": 3.07, "least_direct_gap_at": "zone-boundary point k = (0.5, 0, 0)", "band_gap_with_spin_orbit_eV": null}, "ground_state": {"method": "r²SCAN", "program": "dft", "energy_above_hull_meV_per_atom": 0, "band_gap_eV": 0.43, "magnetic_order": "ferromagnetic", "kind_of_order_is_decided_in_this_method": false}, "notes_on_the_results": {"notes": ["Both edges belong to the majority spin.", "The remaining notes are on the crystal's structure and ground state.", "Its Eu has a moment of about 6 μB, which marks it as trivalent, or nearly so. The real trivalent ion has no moment in its ground state, since its orbital moment, which is left out here, cancels its spin. r²SCAN also puts its one empty majority-spin 4f level at or just above the Fermi level, which closes any real gap or makes it far too narrow.", "The magnetic order is undecided, since the lowest states are too close to rank with confidence."]}, "run_times": {"this_property": ["HSE06 single point with band energies (32 atoms, 20 k-points, bands at 9 k-points, spin-polarised): 2.3 min on 16 vCPUs (AMD EPYC)."]}}